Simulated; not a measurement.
{"series": "Reductive elimination of H–X from WHX3, in the gas", "what_changes": "the ligand X", "about": "These values are gathered from the members' own records, and the series may have further members that aren't given here. A pair of members is compared in the methods that have both. The methods disagree on it if two put it in opposite orders, each by more than any stated margin, and it's otherwise too close to tell if one is within that margin. Signs are counted likewise. A percentage is null where the mean size is within the margin. Agreement between methods doesn't show that they're right.", "quantities": [{"quantity": "the reaction's enthalpy at 298 K, in kJ/mol", "methods_and_checks": ["Single points, in Gaussian bases, on PBE0-D3(BJ) structures, with shared vibrational and spin–orbit terms. CCSD(T) is in a triple-zeta basis, with MP2's correction to quadruple zeta. A member may never have been made. The check that follows covers only the members that are marked as within it. On 16 measured enthalpies of reductive elimination (of H2, CH4, SiH4 or a halogen, mostly from groups 13 and 14), ωB97M-V is off by a mean of 11 kJ/mol (3.7%), and passes the marks that were set beforehand."], "members": [{"member": "WHF3 (X = F)", "note": "WF2 has a degenerate ground state, whose spin–orbit lowering (about 15 kJ/mol to first order) is treated only roughly, and may be missed in part or wholly. Every method shares that error. The methods disagree on the spin of WF2: the quintet is lower in r²SCAN-D4. Every value is for the triplet. The methods disagree on the spin of WF2: the broken-symmetry singlet (a mixture of spins, with ⟨S²⟩ = 1.00 in ωB97M-V) is lower in r²SCAN-D4. Every value is for the triplet.", "ωB97M-V": 233.0, "PBE0-D3(BJ)": 260.1, "r²SCAN-D4": 296.0, "ωB97M(2)": 233.3, "CCSD(T)": 230.0}, {"member": "WHCl3 (X = Cl)", "note": "In ωB97M-V the triplet of WCl2 is only 7 kJ/mol higher, which is too little to be sure of its spin. Its own record has more doubts.", "ωB97M-V": 272.9, "PBE0-D3(BJ)": 271.5, "r²SCAN-D4": 288.7, "ωB97M(2)": 276.8, "CCSD(T)": 268.6}, {"member": "WHBr3 (X = Br)", "note": "In ωB97M-V the triplet of WBr2 is only 19 kJ/mol higher, which is too little to be sure of its spin. Its own record has more doubts.", "ωB97M-V": 271.9, "PBE0-D3(BJ)": 274.7, "r²SCAN-D4": 290.5, "ωB97M(2)": 284.0, "CCSD(T)": 274.0}], "agreement": {"margin": 4.0, "all methods": {"on_each_member's_sign": {"agree": 3, "disagree": 0}, "on_each_pair's_order": {"agree": 0, "disagree": 2, "too_close_to_tell": 1}}, "PBE0-D3(BJ) against ωB97M-V": {"on_each_member's_sign": {"agree": 3, "disagree": 0}, "on_each_pair's_order": {"agree": 2, "disagree": 0, "too_close_to_tell": 1}, "mean_difference": 9.5, "mean_absolute_difference_as_percent_of_the_mean_size": 4.0, "mean_absolute_difference_in_changes_between_members_as_percent_of_their_mean_size": 71.4}, "r²SCAN-D4 against ωB97M-V": {"on_each_member's_sign": {"agree": 3, "disagree": 0}, "on_each_pair's_order": {"agree": 0, "disagree": 2, "too_close_to_tell": 1}, "mean_difference": 32.5, "mean_absolute_difference_as_percent_of_the_mean_size": 12.5, "mean_absolute_difference_in_changes_between_members_as_percent_of_their_mean_size": 118.3}, "ωB97M(2) against ωB97M-V": {"on_each_member's_sign": {"agree": 3, "disagree": 0}, "on_each_pair's_order": {"agree": 2, "disagree": 0, "too_close_to_tell": 1}, "mean_difference": 5.43, "mean_absolute_difference_as_percent_of_the_mean_size": 2.1, "mean_absolute_difference_in_changes_between_members_as_percent_of_their_mean_size": 29.6}, "CCSD(T) against ωB97M-V": {"on_each_member's_sign": {"agree": 3, "disagree": 0}, "on_each_pair's_order": {"agree": 2, "disagree": 0, "too_close_to_tell": 1}, "mean_difference": -1.73, "mean_absolute_difference_as_percent_of_the_mean_size": 1.2, "mean_absolute_difference_in_changes_between_members_as_percent_of_their_mean_size": 16.0}}}, {"quantity": "the saddle point's enthalpy over the separate reactants at 298 K, in kJ/mol", "methods_and_checks": ["Single points, in Gaussian bases, on PBE0-D3(BJ) structures, with shared vibrational and spin–orbit terms. CCSD(T) is in a triple-zeta basis, with MP2's correction to quadruple zeta. A member may never have been made. The check that follows covers only the members that are marked as within it. A check on 9 measured activation energies (of β-hydride elimination from alkyls of B, Al and Ga, and of the decay of SiH4, Si2H6 and GeH4) missed its marks, as only 5 gave a saddle in PBE0. With ωB97M-V added for such saddles, 9 of the same cases give one, and ωB97M-V is off by a mean of 10 kJ/mol (6.3%), and most on Si2H6, whose saddle lies under its products. Its changes between like molecules are 83% off, and too few are clear for a verdict."], "members": [{"member": "WHF3 (X = F)", "note": "WF2 has a degenerate ground state, whose spin–orbit lowering (about 15 kJ/mol to first order) is treated only roughly, and may be missed in part or wholly. Every method shares that error. Its own record has more doubts.", "ωB97M-V": 277.3, "PBE0-D3(BJ)": 274.8, "r²SCAN-D4": 273.4, "ωB97M(2)": 275.5, "CCSD(T)": 274.9}, {"member": "WHCl3 (X = Cl)", "note": "The saddle is a triplet, and leads to products of that spin or to their complex. Reaching the quintet product needs a change of spin, and a saddle in that spin may lie lower. In ωB97M-V the triplet of WCl2 is only 7 kJ/mol higher, which is too little to be sure of its spin. In ωB97M-V, the saddle is a mixture of spins (⟨S²⟩ is 2.21, against 2.00 for a pure triplet), and its energy isn't corrected for that.", "ωB97M-V": 294.6, "PBE0-D3(BJ)": 306.7, "r²SCAN-D4": 310.8, "ωB97M(2)": 301.2, "CCSD(T)": 299.5}, {"member": "WHBr3 (X = Br)", "note": "The saddle is a triplet, and leads to products of that spin or to their complex. Reaching the quintet product needs a change of spin, and a saddle in that spin may lie lower. In ωB97M-V the triplet of WBr2 is only 19 kJ/mol higher, which is too little to be sure of its spin. In ωB97M-V, the saddle is a mixture of spins (⟨S²⟩ is 2.43, against 2.00 for a pure triplet), and its energy isn't corrected for that. The DFT code warned of the saddle in CCSD(T) (other roots), so that method's value is less sure.", "ωB97M-V": 297.4, "PBE0-D3(BJ)": 310.3, "r²SCAN-D4": 314.3, "ωB97M(2)": 311.7, "CCSD(T)": 309.0}], "agreement": {"margin": 4.0, "all methods": {"on_each_member's_sign": {"agree": 3, "disagree": 0}, "on_each_pair's_order": {"agree": 2, "disagree": 0, "too_close_to_tell": 1}}, "PBE0-D3(BJ) against ωB97M-V": {"on_each_member's_sign": {"agree": 3, "disagree": 0}, "on_each_pair's_order": {"agree": 2, "disagree": 0, "too_close_to_tell": 1}, "mean_difference": 7.5, "mean_absolute_difference_as_percent_of_the_mean_size": 3.2, "mean_absolute_difference_in_changes_between_members_as_percent_of_their_mean_size": 76.6}, "r²SCAN-D4 against ωB97M-V": {"on_each_member's_sign": {"agree": 3, "disagree": 0}, "on_each_pair's_order": {"agree": 2, "disagree": 0, "too_close_to_tell": 1}, "mean_difference": 9.73, "mean_absolute_difference_as_percent_of_the_mean_size": 4.3, "mean_absolute_difference_in_changes_between_members_as_percent_of_their_mean_size": 103.5}, "ωB97M(2) against ωB97M-V": {"on_each_member's_sign": {"agree": 3, "disagree": 0}, "on_each_pair's_order": {"agree": 2, "disagree": 0, "too_close_to_tell": 1}, "mean_difference": 6.37, "mean_absolute_difference_as_percent_of_the_mean_size": 2.6, "mean_absolute_difference_in_changes_between_members_as_percent_of_their_mean_size": 80.1}, "CCSD(T) against ωB97M-V": {"on_each_member's_sign": {"agree": 3, "disagree": 0}, "on_each_pair's_order": {"agree": 2, "disagree": 0, "too_close_to_tell": 1}, "mean_difference": 4.7, "mean_absolute_difference_as_percent_of_the_mean_size": 2.2, "mean_absolute_difference_in_changes_between_members_as_percent_of_their_mean_size": 69.7}}}]}